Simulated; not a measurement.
{"formula": "Ba3CrN4", "space_group": "Pbca", "property": "band gap", "method": {"name": "HSE06, without phonons or spin–orbit coupling, but for the values that name the coupling", "program": "dft", "known_error": "In our tests on eight compounds of Cr, Fe, Co or Ni without moments, HSE06's gap was always wider than the measured one, by 0.5 to 2.3 eV, about as much as it lay above plain r²SCAN's."}, "notes": ["Coordinates of k are in the reciprocal axes of the conventional cell."], "caution": "The crystal's structure or ground state is in some doubt; see the notes after the results.", "structure": {"cell": {"a": 10.211, "b": 11.785, "c": 10.571}, "sites": [["Ba", "8c", 0.0321, 0.1065, 0.128], ["Ba", "8c", 0.1217, 0.6446, 0.0283], ["Ba", "8c", 0.1983, 0.1182, 0.7265], ["Cr", "8c", 0.2007, 0.113, 0.405], ["N", "8c", 0.0812, 0.0182, 0.3517], ["N", "8c", 0.1279, 0.2179, 0.4942], ["N", "8c", 0.1919, 0.5398, 0.5036], ["N", "8c", 0.2132, 0.6702, 0.2773]], "relaxed_in": "r²SCAN", "starting_structure": "a guess, made by putting other elements into another crystal's structure, and relaxing or resizing it with learned potentials"}, "values": {"band_gap_eV": 2.3, "gap_type": "direct", "valence_top_at": "Γ", "conduction_bottom_at": "Γ", "least_direct_gap_eV": 2.3, "band_gap_with_spin_orbit_eV": 2.29}, "ground_state": {"method": "r²SCAN", "program": "dft", "energy_above_hull_meV_per_atom": 0, "band_gap_eV": 1.66, "magnetic_order": "none"}, "notes_on_the_results": {"notes": ["The valence bands are as high at a point near k = (0.22, 0, 0), to within 0.01 eV.", "The gap with spin–orbit coupling is HSE06's, less the 0.01 eV that the coupling takes from the gap in r²SCAN on this structure.", "The remaining notes are on the crystal's structure and ground state.", "Learned potentials relaxed some other structures of this formula and put them higher, and DFT didn't calculate them, so one may still be lower."]}, "run_times": {"this_property": ["HSE06 single point with band energies (64 atoms, 4 k-points, bands at 5 k-points): 62 s on 32 vCPUs (Intel Xeon).", "r²SCAN+SOC single point with band energies (64 atoms, 8 k-points, with a search for the band edges over many further k-points): 62 s on 16 vCPUs (AMD EPYC).", "Together these used 50 vCPU-minutes.", "Of these, the runs added for a study of the band edges with spin–orbit coupling (methods run: r²SCAN+SOC) used 17 vCPU-minutes.", "A calculation may also rest on runs that weren't added for it."]}}